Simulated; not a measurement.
{"formula": "Mg2TaN3", "space_group": "C2/c", "property": "relaxed structure and formation energy", "method": {"name": "r²SCAN", "program": "dft", "known_error": "On compounds other than oxides and halides in our tests, it missed measured formation enthalpies by 0.06 eV per atom and volumes by 1.6% on average. Its competing phases and elements may have used one too. Put on one zero, their energies agreed within 0.13 meV per atom in nine of ten, but about one magnetic run in fifty ended in another state."}, "notes": ["A learned potential took the relaxation's first steps, and DFT finished it. No distortion of lower symmetry was looked for, except any that an order of spins or orbitals brings, so the crystal may be unstable against one.", "The values with spin–orbit coupling rest on a further run, with no atom moved. All the others leave it out.", "The hull is built from a list of measured and predicted phases of these elements, in the same method. Most of those were relaxed by a learned potential and then loosely by DFT, which in a few left the potential's cell as it was.", "In our tests the cohesive energies of 22 transition metals missed by 0.4 eV per atom on average, and a compound carries its elements' errors in proportion.", "A label such as N1 counts that element's sites, in the structure's order.", "The formation energy is relative to hcp Mg, bcc Ta and N₂ molecules.", "The gap in r²SCAN is typically 20 to 30% too narrow, by our tests."], "structure": {"cell": {"a": 9.463, "b": 6.16, "c": 5.681, "beta": 117.45}, "sites": [["Mg", "8f", 0.1642, 0.08, 0.0759], ["Ta", "4e", 0, 0.4109, 0.25], ["N", "4e", 0, 0.0994, 0.25], ["N", "8f", 0.156, 0.431, 0.0748]], "relaxed_in": "r²SCAN", "before_relaxation": {"source": "a guess, made by putting other elements into another crystal's structure, and relaxing or resizing it with learned potentials", "space_group": "C2/c", "cell": {"a": 9.483, "b": 6.166, "c": 5.693, "beta": 117.67}, "sites": [["Mg", "8f", 0.1642, 0.0801, 0.0765], ["Ta", "4e", 0, 0.4107, 0.25], ["N", "4e", 0, 0.0977, 0.25], ["N", "8f", 0.1557, 0.4302, 0.0756]]}}, "values": {"formation_energy_eV_per_atom": -1.321, "energy_above_hull_meV_per_atom": 0, "cohesive_energy_eV_per_atom": 5.61, "band_gap_eV": 2.0, "gap_is_direct": false, "least_direct_gap_eV": 2.74, "density_g_per_cm3": 6.14, "volume_Å3_per_atom": 12.24, "magnetic_order": "none", "formation_energy_with_spin_orbit_eV_per_atom": -1.32, "band_gap_with_spin_orbit_eV": 2.0, "least_direct_gap_with_spin_orbit_eV": 2.74, "dimensions_of_bonding": 3, "is_polar": false, "nearest_neighbours_Å": {"Ta–N": 1.92, "Mg–N": 2.1}, "neighbours": {"Mg": "5 N at 2.10 to 2.23 Å [MgN₅ trigonal bipyramid]", "Ta": "5 N (1 at 1.92, 2 at 2.01 and 2 at 2.13 Å), 4 Mg (2 at 2.99 and 2 at 3.04 Å) and 2 Ta at 3.05 Å [TaN₅ trigonal bipyramid]", "N1": "1 Ta at 1.92 Å and 4 Mg (2 at 2.10 and 2 at 2.20 Å)", "N2": "2 Ta at 2.01 and 2.13 Å and 3 Mg (1 at 2.14, 1 at 2.16 and 1 at 2.23 Å)"}, "shortest_distances_of_other_pairs_Å": {"Mg–Mg": 2.98}, "lowest_mixture_of_other_formulas": [{"formula": "MgTaN2", "space_group": "I4_1/amd", "share_of_atoms": 0.667, "formation_energy_eV_per_atom": -1.292, "structure_is_from": "the Materials Project"}, {"formula": "Mg3N2", "space_group": "Ia-3", "share_of_atoms": 0.278, "formation_energy_eV_per_atom": -0.922, "structure_is_from": "the Materials Project"}, {"formula": "N2", "space_group": "Pa-3", "share_of_atoms": 0.056, "formation_energy_eV_per_atom": -0.016, "structure_is_from": "the Materials Project"}], "energy_above_that_mixture_meV_per_atom": -203}, "notes_on_the_results": {"notes": ["Through its 5 N, Mg shares edges with 4 Mg and 2 Ta, and corners with 4 Mg (Mg–N–Mg 114 to 174°) and 4 Ta. Through its 5 N, Ta shares edges with 4 Mg and 2 Ta, and corners with 8 Mg.", "Another structure of this formula, one built by analogy with a form of Mg₂NbN₃, in space group C2/m, lies 2 meV per atom below the crystal, which counts as a tie, and its volume is about 15% smaller.", "The relaxed crystal is itself among the listed phases, one built by analogy with a form of Mg₂NbN₃.", "No moments survive from a start with parallel spins.", "The band gap is indirect, from Γ to a point near k = (0.58, 0, −0.29). The least direct gap lies at a point near k = (0.33, 0, −0.19). Here k is in the reciprocal axes of the conventional cell."]}, "run_times": {"relaxation_and_ground_state": ["The learned potential PET-MAD, first guess at the structure, which DFT may not use (12 atoms): 10 s on 4 vCPUs (AMD EPYC).", "r²SCAN single point, 3 runs (12 atoms): from 6 s (60 k-points, spin-polarised) to 14 s (252 k-points) on 4 vCPUs (AMD EPYC), summing to 27 s.", "r²SCAN relaxation (12 atoms, 60 k-points, 5 steps): 10 s on 4 vCPUs (AMD EPYC).", "r²SCAN single point with band energies (12 atoms, 60 k-points, bands at 145 k-points): 7 s on 16 vCPUs (AMD EPYC).", "r²SCAN single point with band energies, 2 runs (12 atoms, 60 k-points): 7 s (bands at 15 k-points) and 8 s (bands at 41 k-points) on 4 vCPUs (AMD EPYC).", "r²SCAN+SOC single point with band energies (12 atoms, 48 k-points, bands at 14 k-points): 7 s on 16 vCPUs (AMD EPYC).", "Together these used 7.9 vCPU-minutes."]}}